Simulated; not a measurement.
{"formula": "In2SbP", "space_group": "P-4m2", "property": "spin–orbit splittings at the band edges", "method": {"name": "r²SCAN with spin–orbit coupling", "program": "dft", "known_error": "In our tests on 11 semiconductors with no atom heavier than tellurium, r²SCAN's split-off energies were typically 5% under the measured ones (in Carrier and Wei, arXiv:cond-mat/0403409), while its gaps are usually too narrow, and its spin splittings have had only one test against measurement (Sakano et al., arXiv:1205.3005)."}, "notes": ["The bands, and so the gap, were made self-consistent with spin–orbit coupling, with no atom moved."], "caution": "The crystal's structure or ground state is in some doubt; see the notes after the results.", "values": {"r²SCAN_gap_without_the_coupling_eV": 0.12, "r²SCAN_gap_with_the_coupling_eV": 0.0}, "structure": {"cell": {"a": 4.38, "c": 6.221}, "sites": [["In", "2g", 0, 0.5, 0.2748], ["Sb", "1a", 0, 0, 0], ["P", "1c", 0.5, 0.5, 0.5]], "relaxed_in": "r²SCAN+rVV10", "starting_structure": "a calculated one from the Open Quantum Materials Database"}, "ground_state": {"method": "r²SCAN+rVV10", "program": "dft", "energy_above_hull_meV_per_atom": 51, "magnetic_order": "none"}, "notes_on_the_results": {"notes": ["With the coupling any gap is under 0.05 eV in this functional, so there are no band edges to tell of.", "HSE06 with the coupling keeps a gap, of 0.20 eV.", "The remaining notes are on the crystal's structure and ground state.", "In r²SCAN+rVV10, a gap as narrow as this crystal's is often half the real one, or less."]}, "run_times": {"this_property": ["r²SCAN single point, 2 runs (4 atoms): 11 s (72 k-points) and 11 s (288 k-points) on 4 vCPUs (AMD EPYC).", "r²SCAN single point with band energies, 3 runs (4 atoms, 245 k-points): from 6 s (bands at 3 k-points) to 16 s (bands at 100 k-points) on 4 vCPUs (AMD EPYC), summing to 29 s.", "r²SCAN+SOC single point with band energies (4 atoms, 108 k-points, with a search for the band edges over many further k-points): 17 s on 16 vCPUs (AMD EPYC).", "Together these used 7.9 vCPU-minutes."]}}